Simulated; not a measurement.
{"formula": "VFe4Co", "space_group": "P4/mmm", "property": "magnetic moments under pressure", "method": {"name": "r²SCAN, from cells of slightly less and more volume with the shape and atoms relaxed, at 0 K", "program": "dft", "known_error": "In our tests of r²SCAN on three strongly magnetic metals, the net moment's fall with pressure was within 12% of the measured one in two of them, but three times too small in YFe₂, and in 29 crystals whose d ln m/d ln V was 1 or more, another meta-GGA found no magnetic order in half, and typically differed by a factor of two in the rest."}, "notes": ["The remaining notes are on the crystal's structure and ground state.", "r²SCAN puts the magnetic metals Cr, Fe and Co too low in energy beside many of their compounds, so one that has been made can seem unstable, most of all where that element is among its competing phases.", "r²SCAN can give a metal moments that are too large, or that the real one lacks, and can choose the wrong order."], "values": {"log_moment_slope_with_log_volume": 0.99, "hydrostatic_bulk_modulus_GPa": 165}, "structure": {"cell": {"a": 2.882, "c": 8.56}, "sites": [["V", "1a", 0, 0, 0], ["Fe", "2g", 0, 0, 0.3382], ["Fe", "2h", 0.5, 0.5, 0.1693], ["Co", "1d", 0.5, 0.5, 0.5]], "relaxed_in": "r²SCAN", "starting_structure": "a calculated one from the Alexandria database"}, "ground_state": {"method": "r²SCAN", "program": "dft", "energy_above_hull_meV_per_atom": 20, "magnetic_order": "ferrimagnetic"}, "notes_on_the_results": {"notes": ["With 2% less and more volume (steps of 0.02 in ln V), and the shape and atoms relaxed, in the same magnetic order, the pressure changes by +3.47 and −3.13 GPa, which is a bulk modulus of 165 GPa. Each 1% of volume changes a by 0.32% and c by 0.35%.", "The integral of the spin density's size, which is 2.55 μB per atom, changes by −1.98% when squeezed and by +1.96% when stretched, so d ln m/d ln V is 0.99. The net moment changes by −0.098 and +0.099 μB per formula unit."]}, "run_times": {"this_property": ["r²SCAN relaxation in a fixed cell, 5 runs (6 atoms, 1,152 k-points, spin-polarised): from 10 s (1 step) to 18 s (4 steps) on 16 vCPUs (AMD EPYC), summing to 64 s."]}}